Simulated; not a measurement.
{"formula": "HfO2", "space_group": "Pbca", "property": "point defect", "of": {"defect": "Zr on Hf's site"}, "method": {"name": "HSE06 supercell at one k-point, with the atoms relaxed from where r²SCAN left them after a search in PBEsol, and corrected for its size, with r²SCAN's changes of energy in a larger supercell of 192 atoms", "program": "VASP 6.6.1, with our DFT code for the band gap and the permittivities, and pydefect 0.10.1 for the correction", "known_error": "This sort of defect wasn't checked systematically, but donors' levels deeper than 0.1 eV were 0.3 eV from measured ones on average, and anion vacancies' 0.5 eV; those tests had no larger supercell and no relaxation in the hybrid."}, "notes": ["Charges from +2 to −2 were calculated, in a supercell of 96 atoms whose images lie 10.5 Å apart. There, at one mean-value k-point, away from Γ, VASP relaxed 42 defect structures with PBEsol, and then, with r²SCAN, the best at each charge that the defect held. A relaxation stops, often at its first step in the second functional, once it is predicted to gain under 4 meV more in the first or 8 meV in the second, and that gain is counted. One that runs out of steps may have up to 50 meV left. The size correction (after Kumagai and Oba) uses a static permittivity of 19 to 23 by axis.", "Where Zr has a partly filled d or f shell, its levels are less sure, since its starting structures and spins are r²SCAN's, and a hybrid too can misplace such a shell.", "An electron that might trap itself beside it wasn't sought. This Zr has no valence electron left to give once the defect's charge is 0, so at +2 the further holes are on the host's atoms, some of which may have formed a new bond. Only the nearest neighbours are listed, so longer bonds may be left out.", "The remaining notes are on the crystal's structure and ground state.", "The measured crystal that matches it was made under high pressure, and may be only metastable at normal pressure.", "A real form can lie above another if it is made at high pressure or temperature. DFT can also misrank two forms, as r²SCAN puts rutile above anatase, and hcp Co above bcc.", "The gap in r²SCAN is typically 20 to 30% too narrow, by our tests."], "caution": "Some of these results are doubtful; see the notes after them.", "values": {"host_band_gap_eV": 5.97, "stable_charges": null, "transition_levels": [{"charges": "+2/0", "above_valence_band_eV": null, "below_conduction_band_eV": null}, {"charges": "0/-1", "above_valence_band_eV": 5.68, "below_conduction_band_eV": 0.29}]}, "structure": {"cell": {"a": 5.063, "b": 10.012, "c": 5.23}, "sites": [["Hf", "8c", 0.2453, 0.1155, 0.0351], ["O", "8c", 0.0023, 0.0229, 0.7385], ["O", "8c", 0.1275, 0.7102, 0.3742]], "relaxed_in": "r²SCAN", "starting_structure": "a measured one from the Crystallography Open Database"}, "ground_state": {"method": "r²SCAN", "program": "our DFT code", "energy_above_hull_meV_per_atom": 15, "magnetic_order": "none"}, "notes_on_the_results": {"notes": ["VASP then relaxed the perfect cell and five of the defect's structures in HSE06, on the same lattice. The perfect cell's atoms moved by up to 0.01 Å, which gained 0.01 eV, and the defect's structures were given the same moves beforehand. The valence-band top is the perfect cell's highest level, moved by r²SCAN's step from its k-point to the true top, and the gap of 6.0 eV is HSE06's by our DFT code. These values leave out spin–orbit coupling, which hardly changes the ground state's gap.", "The study in r²SCAN has these doubts. A hole traps itself beside it by 0.59 eV, and in the perfect crystal by 0.63 eV, so the defect hardly binds it, and the energy and levels at a charge of +1 aren't counted. Whether a charge more positive than 0 is stable isn't known, since that turns on an energy that this method can't give. The hybrid started only from its structures, so a level beside a charge of +1 isn't settled here either.", "With r²SCAN, VASP also relaxed the states that are stable or nearly so in a larger supercell, of 192 atoms whose images lie 14.2 Å apart, and corrected them likewise. That changed their energies by 0.00 eV at +2, +0.02 eV at +1, 0.00 eV at 0 and −0.05 eV at −1. HSE06 wasn't run in that cell, and its energies at those charges are given the same changes.", "As the Fermi level rises through the gap, the defect's charge seems to go from +2 to 0, then −1. (+2/0) isn't settled, and came out 0.66 eV above the valence-band top and 5.31 eV below the conduction-band bottom. It takes more than one electron at once (negative U), and there the charge +1 lies 0.28 eV higher. (0/−1) lies 5.68 eV above the valence-band top and 0.29 eV below the conduction-band bottom.", "Counting from the valence-band top, the study from r²SCAN's energies, in the same gap, has (+2/+1) unsettled at 0.39 eV; (+1/0) at 0.59 eV. That study's energy at a charge of +1 isn't plain r²SCAN's, whose self-interaction tends to spread a carrier. The trapped hole's energy is taken from its orbital, as calculated in the same structure without that carrier. Not all of that study's levels are settled.", "At a charge of 0, it has 7 O at 2.05 to 2.23 Å, where Hf had 7 O at 2.04 to 2.21 Å. At a charge of −1, with one unpaired electron and 64% of the atoms' spin on one Zr, it has 7 O at 2.11 to 2.27 Å, where Hf had 7 O at 2.04 to 2.21 Å. At a charge of +2, it has 7 O at 2.06 to 2.26 Å, where Hf had 7 O at 2.04 to 2.21 Å, and lies 0.3 Å off the site, and one O atom has moved 0.9 Å off its site.", "The defect's own relaxation in HSE06 gained 0.04 eV at +2, 0.01 eV at +1, 0.00 eV at 0, 0.11 eV at −1 and 0.25 eV at −2. With self-interaction taken out, the study in r²SCAN traps a hole 0.59 eV from the valence-band top, at a charge of +1. Methods can differ by half an eV or more on such a carrier, even on one structure.", "The following capture's numbers are only for information, and aren't settled, since one of its two states isn't counted as stable. At a charge of +2 the defect can capture an electron from the conduction-band bottom, which frees 5.03 eV. The atoms then move, by 6.0 amu^½ Å in mass-weighted distance, and give 4.20 eV to phonons, so the emission peaks at 0.83 eV. Of that relaxation, 0.30 eV is the correction for the cell's size, mostly for the ions' polarisation beyond it. The motion and its forces are only those within the cell. By the forces that set off that motion, the phonons' mean energy is 68 meV, and so the Huang–Rhys factor is 62. That makes the band 1.26 eV wide at half its height in the cold, and 1.35 eV at 300 K. The two states' parabolas cross 0.04 eV up, which is the classical barrier to capture without light. Any error in HSE06's gap passes into these energies. This capture is at the level (+2/+1), 0.94 eV above the valence-band top and 5.03 eV below the conduction-band bottom. That isn't among the levels above, since the state at a charge of +1 misses being stable by 0.28 eV where it comes nearest. In that state, with one unpaired electron and 70% of the atoms' spin on one O, it has 7 O at 2.04 to 2.28 Å, where Hf had 7 O at 2.04 to 2.21 Å.", "HSE06 often makes so wide a gap too narrow, by a few tenths of an eV or, in the widest, by over 2 eV, so levels may lie further from one edge or both than is given, and one just inside the true gap may be missed.", "The remaining notes are on the crystal's structure and ground state.", "The crystal lies 15 meV per atom above another structure of this formula, a measured one (COD 1528988) in space group P2_1/c."]}, "run_times": {"this_property": ["Our DFT code, r²SCAN single point (24 atoms, 48 k-points): 27 s on 4 vCPUs (AMD EPYC 7R43).", "Our DFT code, HSE06 single point with band energies (24 atoms, 18 k-points, bands at 8 k-points): 4.3 min on 16 vCPUs (Intel Xeon).", "Our DFT code, r²SCAN single point with band energies (24 atoms, 64 k-points, bands at 4 k-points): 20 s on 4 vCPUs (AMD EPYC).", "Our DFT code, r²SCAN DFPT Γ-point phonons, permittivity and Born charges with their ground state (24 atoms, 48 k-points, further k-points of its own for the field's response): 2.5 min on 4 vCPUs (AMD EPYC 9R05).", "pydefect, finite-size charge corrections, 59 runs: 2 to 5 s each on 4 vCPUs, summing to 2.8 min.", "Its runs, timed or not, include those on the perfect crystal, and the semilocal search for the defect's structures."]}}